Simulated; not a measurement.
{"series": "Core levels after adsorption of ZrCp(NMe2)3 on the bare (100) faces of group IV", "what_changes": "the crystal", "about": "These values are gathered from the members' own records, and the series may have further members that aren't given here. A pair of members is compared in the methods that have both. The methods disagree on it if two put it in opposite orders, each by more than any stated margin, and it's otherwise too close to tell if one is within that margin. Signs are counted likewise. A percentage is null where the mean size is within the margin. Agreement between methods doesn't show that they're right.", "quantities": [{"quantity": "Zr 3d5/2 binding energy from the clean face's vacuum level, in eV", "methods_and_checks": ["Plane-wave PAW DFT in VASP 6.6.1, as the difference of total energies with and without a core hole, corrected on a surface for the hole's periodic images. Each functional takes the same structure, which r²SCAN+rVV10 in our DFT code relaxed, mostly from a learned potential's proposal. Each element's binding energies are tied to one measured line, so the functionals' agreement on their size shows little, and it's their changes between members that test them. The runs have a frozen core, and on our test molecules r²SCAN's 2p shifts of Al, Si, P and S were on average 6 to 7% larger than all-electron PySCF's, by up to 0.6 eV, and some metals' were off by as large a share or more. A small shift whose initial- and final-state parts nearly cancel can be off by a larger one. A member with unlike atoms of an element gives the sort that its note names. Unless the quantity names an element, that atom can be of another element from one member to the next, as the one that binds comes first. Outside metals each face has its own zero, its vacuum level, so a change of binding energy between faces includes that of their potentials, and spectra wouldn't show it as it stands. Members can differ in their site and coverage, and their own records have the known errors."], "members": [{"member": "bare Si(100), with buckled dimers (p(2×2))", "note": "3d5/2 of Zr in ZrCp(NMe2)3, bonded to 3 N and 5 C, and to Si of the surface; its own record has a doubt; its sort is unchecked against measurements. Its energy was slow to settle, probably as electrons drifted into a level that the hole pulls down, so every functional's value may include some or all of that transfer.", "HSE06": 186.25, "PBEsol": 185.95}, {"member": "bare Ge(100), with buckled dimers (p(2×2))", "note": "3d5/2 of Zr in ZrCp(NMe2)3, bonded to 3 N and 5 C; its own record has a doubt; its sort is unchecked against measurements. Its energy was slow to settle, probably as electrons drifted into a level that the hole pulls down, so every functional's value may include some or all of that transfer.", "r²SCAN": 186.7, "HSE06": 186.68, "PBEsol": 186.35}]}, {"quantity": "shift from free ZrCp(NMe2)3's Zr bonded to 3 N and 5 C, in eV", "methods_and_checks": ["Plane-wave PAW DFT in VASP 6.6.1, as the difference of total energies with and without a core hole, corrected on a surface for the hole's periodic images. Each functional takes the same structure, which r²SCAN+rVV10 in our DFT code relaxed, mostly from a learned potential's proposal. Each element's binding energies are tied to one measured line, so the functionals' agreement on their size shows little, and it's their changes between members that test them. The runs have a frozen core, and on our test molecules r²SCAN's 2p shifts of Al, Si, P and S were on average 6 to 7% larger than all-electron PySCF's, by up to 0.6 eV, and some metals' were off by as large a share or more. A small shift whose initial- and final-state parts nearly cancel can be off by a larger one. A member with unlike atoms of an element gives the sort that its note names. Unless the quantity names an element, that atom can be of another element from one member to the next, as the one that binds comes first. Outside metals each face has its own zero, its vacuum level, so a change of binding energy between faces includes that of their potentials, and spectra wouldn't show it as it stands. Members can differ in their site and coverage, and their own records have the known errors."], "members": [{"member": "bare Si(100), with buckled dimers (p(2×2))", "note": "3d5/2 of Zr in ZrCp(NMe2)3, bonded to 3 N and 5 C, and to Si of the surface; counted from free ZrCp(NMe2)3's Zr bonded to 3 N and 5 C; its own record has a doubt; its sort is unchecked against measurements. Its energy was slow to settle, probably as electrons drifted into a level that the hole pulls down, so every functional's value may include some or all of that transfer.", "PBEsol": 0.76}, {"member": "bare Ge(100), with buckled dimers (p(2×2))", "note": "3d5/2 of Zr in ZrCp(NMe2)3, bonded to 3 N and 5 C; counted from free ZrCp(NMe2)3's Zr bonded to 3 N and 5 C; its own record has a doubt; its sort is unchecked against measurements. Its energy was slow to settle, probably as electrons drifted into a level that the hole pulls down, so every functional's value may include some or all of that transfer.", "r²SCAN": 1.24, "HSE06": 1.28, "PBEsol": 1.16}]}, {"quantity": "N 1s binding energy from the clean face's vacuum level, in eV", "methods_and_checks": ["Plane-wave PAW DFT in VASP 6.6.1, as the difference of total energies with and without a core hole, corrected on a surface for the hole's periodic images. Each functional takes the same structure, which r²SCAN+rVV10 in our DFT code relaxed, mostly from a learned potential's proposal. Each element's binding energies are tied to one measured line, so the functionals' agreement on their size shows little, and it's their changes between members that test them. The runs have a frozen core, and on our test molecules r²SCAN's 2p shifts of Al, Si, P and S were on average 6 to 7% larger than all-electron PySCF's, by up to 0.6 eV, and some metals' were off by as large a share or more. A small shift whose initial- and final-state parts nearly cancel can be off by a larger one. A member with unlike atoms of an element gives the sort that its note names. Unless the quantity names an element, that atom can be of another element from one member to the next, as the one that binds comes first. Outside metals each face has its own zero, its vacuum level, so a change of binding energy between faces includes that of their potentials, and spectra wouldn't show it as it stands. Members can differ in their site and coverage, and their own records have the known errors."], "members": [{"member": "bare Si(100), with buckled dimers (p(2×2))", "note": "1s of N in ZrCp(NMe2)3, bonded to 2 C and Zr, and to Si of the surface; its own record has a doubt; its sort is unchecked against measurements", "r²SCAN": 404.34, "HSE06": 404.4, "PBEsol": 404.39}, {"member": "bare Ge(100), with buckled dimers (p(2×2))", "note": "1s of N in ZrCp(NMe2)3, bonded to 2 C and Zr, and to Ge of the surface; its sort is unchecked against measurements", "r²SCAN": 404.15, "HSE06": 404.18, "PBEsol": 404.18}], "agreement": {"margin": 0.1, "all methods": {"on_each_member's_sign": {"agree": 2, "disagree": 0}, "on_each_pair's_order": {"agree": 1, "disagree": 0}}, "HSE06 against r²SCAN": {"on_each_member's_sign": {"agree": 2, "disagree": 0}, "on_each_pair's_order": {"agree": 1, "disagree": 0}, "mean_difference": 0.045, "mean_absolute_difference_as_percent_of_the_mean_size": 0.0, "mean_absolute_difference_in_changes_between_members_as_percent_of_their_mean_size": 15.8}, "PBEsol against r²SCAN": {"on_each_member's_sign": {"agree": 2, "disagree": 0}, "on_each_pair's_order": {"agree": 1, "disagree": 0}, "mean_difference": 0.04, "mean_absolute_difference_as_percent_of_the_mean_size": 0.0, "mean_absolute_difference_in_changes_between_members_as_percent_of_their_mean_size": 10.5}}}, {"quantity": "shift from free ZrCp(NMe2)3's N bonded to 2 C and Zr, in eV", "methods_and_checks": ["Plane-wave PAW DFT in VASP 6.6.1, as the difference of total energies with and without a core hole, corrected on a surface for the hole's periodic images. Each functional takes the same structure, which r²SCAN+rVV10 in our DFT code relaxed, mostly from a learned potential's proposal. Each element's binding energies are tied to one measured line, so the functionals' agreement on their size shows little, and it's their changes between members that test them. The runs have a frozen core, and on our test molecules r²SCAN's 2p shifts of Al, Si, P and S were on average 6 to 7% larger than all-electron PySCF's, by up to 0.6 eV, and some metals' were off by as large a share or more. A small shift whose initial- and final-state parts nearly cancel can be off by a larger one. A member with unlike atoms of an element gives the sort that its note names. Unless the quantity names an element, that atom can be of another element from one member to the next, as the one that binds comes first. Outside metals each face has its own zero, its vacuum level, so a change of binding energy between faces includes that of their potentials, and spectra wouldn't show it as it stands. Members can differ in their site and coverage, and their own records have the known errors."], "members": [{"member": "bare Si(100), with buckled dimers (p(2×2))", "note": "1s of N in ZrCp(NMe2)3, bonded to 2 C and Zr, and to Si of the surface; counted from free ZrCp(NMe2)3's N bonded to 2 C and Zr (the mean of 3 such atoms, at 402.79 eV in r²SCAN, which lie from 402.59 to 402.92); its own record has a doubt; its sort is unchecked against measurements", "r²SCAN": 1.55, "HSE06": 1.59, "PBEsol": 1.4}, {"member": "bare Ge(100), with buckled dimers (p(2×2))", "note": "1s of N in ZrCp(NMe2)3, bonded to 2 C and Zr, and to Ge of the surface; counted from free ZrCp(NMe2)3's N bonded to 2 C and Zr (the mean of 3 such atoms, at 402.79 eV in r²SCAN, which lie from 402.59 to 402.92); its sort is unchecked against measurements", "r²SCAN": 1.36, "HSE06": 1.37, "PBEsol": 1.19}], "agreement": {"margin": 0.1, "all methods": {"on_each_member's_sign": {"agree": 2, "disagree": 0}, "on_each_pair's_order": {"agree": 1, "disagree": 0}}, "HSE06 against r²SCAN": {"on_each_member's_sign": {"agree": 2, "disagree": 0}, "on_each_pair's_order": {"agree": 1, "disagree": 0}, "mean_difference": 0.025, "mean_absolute_difference_as_percent_of_the_mean_size": 1.7, "mean_absolute_difference_in_changes_between_members_as_percent_of_their_mean_size": 15.8}, "PBEsol against r²SCAN": {"on_each_member's_sign": {"agree": 2, "disagree": 0}, "on_each_pair's_order": {"agree": 1, "disagree": 0}, "mean_difference": -0.16, "mean_absolute_difference_as_percent_of_the_mean_size": 11.0, "mean_absolute_difference_in_changes_between_members_as_percent_of_their_mean_size": 10.5}}}, {"quantity": "C 1s binding energy from the clean face's vacuum level, in eV", "methods_and_checks": ["Plane-wave PAW DFT in VASP 6.6.1, as the difference of total energies with and without a core hole, corrected on a surface for the hole's periodic images. Each functional takes the same structure, which r²SCAN+rVV10 in our DFT code relaxed, mostly from a learned potential's proposal. Each element's binding energies are tied to one measured line, so the functionals' agreement on their size shows little, and it's their changes between members that test them. The runs have a frozen core, and on our test molecules r²SCAN's 2p shifts of Al, Si, P and S were on average 6 to 7% larger than all-electron PySCF's, by up to 0.6 eV, and some metals' were off by as large a share or more. A small shift whose initial- and final-state parts nearly cancel can be off by a larger one. A member with unlike atoms of an element gives the sort that its note names. Unless the quantity names an element, that atom can be of another element from one member to the next, as the one that binds comes first. Outside metals each face has its own zero, its vacuum level, so a change of binding energy between faces includes that of their potentials, and spectra wouldn't show it as it stands. Members can differ in their site and coverage, and their own records have the known errors."], "members": [{"member": "bare Si(100), with buckled dimers (p(2×2))", "note": "1s of C in ZrCp(NMe2)3, bonded to 3 H and N; its own record has a doubt; its sort is unchecked against measurements", "r²SCAN": 291.27, "HSE06": 291.26, "PBEsol": 291.17}, {"member": "bare Ge(100), with buckled dimers (p(2×2))", "note": "1s of C in ZrCp(NMe2)3, bonded to 3 H and N; its sort is unchecked against measurements", "r²SCAN": 290.82, "HSE06": 290.83, "PBEsol": 290.61}], "agreement": {"margin": 0.1, "all methods": {"on_each_member's_sign": {"agree": 2, "disagree": 0}, "on_each_pair's_order": {"agree": 1, "disagree": 0}}, "HSE06 against r²SCAN": {"on_each_member's_sign": {"agree": 2, "disagree": 0}, "on_each_pair's_order": {"agree": 1, "disagree": 0}, "mean_difference": 0.0, "mean_absolute_difference_as_percent_of_the_mean_size": 0.0, "mean_absolute_difference_in_changes_between_members_as_percent_of_their_mean_size": 4.4}, "PBEsol against r²SCAN": {"on_each_member's_sign": {"agree": 2, "disagree": 0}, "on_each_pair's_order": {"agree": 1, "disagree": 0}, "mean_difference": -0.155, "mean_absolute_difference_as_percent_of_the_mean_size": 0.1, "mean_absolute_difference_in_changes_between_members_as_percent_of_their_mean_size": 24.4}}}, {"quantity": "shift from free ZrCp(NMe2)3's C bonded to 3 H and N, in eV", "methods_and_checks": ["Plane-wave PAW DFT in VASP 6.6.1, as the difference of total energies with and without a core hole, corrected on a surface for the hole's periodic images. Each functional takes the same structure, which r²SCAN+rVV10 in our DFT code relaxed, mostly from a learned potential's proposal. Each element's binding energies are tied to one measured line, so the functionals' agreement on their size shows little, and it's their changes between members that test them. The runs have a frozen core, and on our test molecules r²SCAN's 2p shifts of Al, Si, P and S were on average 6 to 7% larger than all-electron PySCF's, by up to 0.6 eV, and some metals' were off by as large a share or more. A small shift whose initial- and final-state parts nearly cancel can be off by a larger one. A member with unlike atoms of an element gives the sort that its note names. Unless the quantity names an element, that atom can be of another element from one member to the next, as the one that binds comes first. Outside metals each face has its own zero, its vacuum level, so a change of binding energy between faces includes that of their potentials, and spectra wouldn't show it as it stands. Members can differ in their site and coverage, and their own records have the known errors."], "members": [{"member": "bare Si(100), with buckled dimers (p(2×2))", "note": "1s of C in ZrCp(NMe2)3, bonded to 3 H and N; counted from free ZrCp(NMe2)3's C bonded to 3 H and N; its own record has a doubt; its sort is unchecked against measurements", "r²SCAN": 0.46, "HSE06": 0.45, "PBEsol": 0.37}, {"member": "bare Ge(100), with buckled dimers (p(2×2))", "note": "1s of C in ZrCp(NMe2)3, bonded to 3 H and N; counted from free ZrCp(NMe2)3's C bonded to 3 H and N; its sort is unchecked against measurements", "r²SCAN": 0.01, "HSE06": 0.02, "PBEsol": -0.19}], "agreement": {"margin": 0.1, "all methods": {"on_each_member's_sign": {"agree": 1, "disagree": 0, "too_close_to_tell": 1}, "on_each_pair's_order": {"agree": 1, "disagree": 0}}, "HSE06 against r²SCAN": {"on_each_member's_sign": {"agree": 1, "disagree": 0, "too_close_to_tell": 1}, "on_each_pair's_order": {"agree": 1, "disagree": 0}, "mean_difference": 0.0, "mean_absolute_difference_as_percent_of_the_mean_size": 4.3, "mean_absolute_difference_in_changes_between_members_as_percent_of_their_mean_size": 4.4}, "PBEsol against r²SCAN": {"on_each_member's_sign": {"agree": 1, "disagree": 0, "too_close_to_tell": 1}, "on_each_pair's_order": {"agree": 1, "disagree": 0}, "mean_difference": -0.145, "mean_absolute_difference_as_percent_of_the_mean_size": 61.7, "mean_absolute_difference_in_changes_between_members_as_percent_of_their_mean_size": 24.4}}}, {"quantity": "shift from free ZrCp(NMe2)3's C bonded to H, 2 C and Zr, in eV", "methods_and_checks": ["Plane-wave PAW DFT in VASP 6.6.1, as the difference of total energies with and without a core hole, corrected on a surface for the hole's periodic images. Each functional takes the same structure, which r²SCAN+rVV10 in our DFT code relaxed, mostly from a learned potential's proposal. Each element's binding energies are tied to one measured line, so the functionals' agreement on their size shows little, and it's their changes between members that test them. The runs have a frozen core, and on our test molecules r²SCAN's 2p shifts of Al, Si, P and S were on average 6 to 7% larger than all-electron PySCF's, by up to 0.6 eV, and some metals' were off by as large a share or more. A small shift whose initial- and final-state parts nearly cancel can be off by a larger one. A member with unlike atoms of an element gives the sort that its note names. Unless the quantity names an element, that atom can be of another element from one member to the next, as the one that binds comes first. Outside metals each face has its own zero, its vacuum level, so a change of binding energy between faces includes that of their potentials, and spectra wouldn't show it as it stands. Members can differ in their site and coverage, and their own records have the known errors."], "members": [{"member": "bare Si(100), with buckled dimers (p(2×2))", "note": "1s of C in ZrCp(NMe2)3, bonded to H, 2 C and Zr; counted from free ZrCp(NMe2)3's C bonded to H, 2 C and Zr; its own record has a doubt; its sort is unchecked against measurements. Its energy was slow to settle, probably as electrons drifted into a level that the hole pulls down, so every functional's value may include some or all of that transfer.", "HSE06": 0.45, "PBEsol": 0.38}, {"member": "bare Ge(100), with buckled dimers (p(2×2))", "note": "1s of C in ZrCp(NMe2)3, bonded to H, 2 C and Zr; counted from free ZrCp(NMe2)3's C bonded to H, 2 C and Zr; its own record has a doubt; its sort is unchecked against measurements. Its energy was slow to settle, probably as electrons drifted into a level that the hole pulls down, so every functional's value may include some or all of that transfer.", "HSE06": 1.02, "PBEsol": 0.9}]}, {"quantity": "shift from the substrate's own line, of a surface atom that the species has changed, in eV", "methods_and_checks": ["Plane-wave PAW DFT in VASP 6.6.1, as the difference of total energies with and without a core hole, corrected on a surface for the hole's periodic images. Each functional takes the same structure, which r²SCAN+rVV10 in our DFT code relaxed, mostly from a learned potential's proposal. Each element's binding energies are tied to one measured line, so the functionals' agreement on their size shows little, and it's their changes between members that test them. The runs have a frozen core, and on our test molecules r²SCAN's 2p shifts of Al, Si, P and S were on average 6 to 7% larger than all-electron PySCF's, by up to 0.6 eV, and some metals' were off by as large a share or more. A small shift whose initial- and final-state parts nearly cancel can be off by a larger one. A member with unlike atoms of an element gives the sort that its note names. Unless the quantity names an element, that atom can be of another element from one member to the next, as the one that binds comes first. Outside metals each face has its own zero, its vacuum level, so a change of binding energy between faces includes that of their potentials, and spectra wouldn't show it as it stands. Members can differ in their site and coverage, and their own records have the known errors."], "members": [{"member": "bare Si(100), with buckled dimers (p(2×2))", "note": "2p3/2 of surface Si bonded to 3 Si, and to N of the species; its own record has a doubt; its sort is unchecked against measurements", "HSE06": 0.48, "PBEsol": 0.41}, {"member": "bare Ge(100), with buckled dimers (p(2×2))", "note": "3d5/2 of surface Ge bonded to 3 Ge, and to N of the species; its sort is unchecked against measurements", "r²SCAN": 0.42, "HSE06": 0.46, "PBEsol": 0.34}]}]}